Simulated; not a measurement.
{"formula": "Rb2MnSe2S", "space_group": "P-1", "property": "refractive index and optical absorption", "method": {"name": "r²SCAN+rVV10 by independent particles, moved to HSE06's gap, without excitons, local fields, phonons or spin–orbit coupling", "program": "dft", "known_error": "We have no test on magnets, and in our tests on 54 other crystals with direct gaps over 1.2 eV, it missed the refractive index measured below the gap by 3% on average."}, "notes": ["HSE06 can hold up moments and open a false gap in a compound that is really a metal, as many with one d electron or a mixed valence are.", "The onsets share the error of HSE06's gap. In our tests on 44 magnetic insulators of 3d metals, HSE06 missed the measured gap, mostly an edge of absorption, by 0.7 eV on average, and was usually too wide.", "The remaining notes are on the crystal's structure and ground state.", "Without a U, the gap in r²SCAN+rVV10 of a compound with moments on an open d shell can be several times too narrow.", "r²SCAN+rVV10 can choose the wrong magnetic order, or give one to a crystal that really has none."], "caution": "Some of these results are doubtful; see the notes after them.", "structure": {"cell": {"a": 6.93, "b": 7.171, "c": 8.961, "alpha": 70.94, "beta": 70.11, "gamma": 66.74}, "sites": [["Rb", "2i", 0.0853, 0.1819, 0.1487], ["Rb", "2i", 0.3428, 0.5507, 0.3206], ["Mn", "2i", 0.3858, 0.0427, 0.6647], ["Se", "2i", 0.1675, 0.3508, 0.7346], ["Se", "2i", 0.3872, 0.8207, 0.9119], ["S", "2i", 0.2929, 0.9487, 0.4928]], "relaxed_in": "r²SCAN+rVV10", "starting_structure": "a calculated one from the Open Quantum Materials Database"}, "values": {"refractive_index_at_long_wavelengths": 2.55, "electronic_permittivity": 6.49, "refractive_index_at_589_nm": 2.25, "refractive_index_at_589_nm_by_polarisation": {"at 46° from b": 2.04, "at 11° from a": 1.95, "at 38° from c": 2.76}, "birefringence_at_long_wavelengths": 0.654, "birefringence_at_589_nm": 0.811, "abbe_number": null, "onset_of_direct_absorption_at_1_per_μm_eV": 1.04, "onset_above_band_gap_eV": 0.08, "onset_of_direct_absorption_at_10_per_μm_eV": 1.11, "direct_absorption_at_589_nm_per_μm": 13, "efficiency_of_an_ideal_solar_cell_0.5_μm_thick_by_direct_absorption_percent": 28.1}, "ground_state": {"method": "r²SCAN+rVV10", "program": "dft", "energy_above_hull_meV_per_atom": 113, "magnetic_order": "antiferromagnetic"}, "notes_on_the_results": {"notes": ["Every transition is moved up by 0.61 eV, which makes the least direct gap 1.04 eV, as in HSE06. The band gap in HSE06 is 0.96 eV, and without phonons nothing is absorbed between the two.", "The transition across r²SCAN+rVV10's least direct gap is forbidden or nearly so: its Kane energy 2|p|²/m is under 0.01 eV. No transition at that point up to 3.0 eV higher has a mean Kane energy of 1 eV. But absorption is strong just above that gap, so the transition across the least direct gap doesn't describe the edge.", "The polarisations' onsets lie close together: their spread, from where one reaches 1 per μm to where all do, is 0.05 eV.", "Up to 8 eV, the mean ε₂, smoothed by 0.1 eV, has 6 peaks, of which the lowest in energy and the most prominent are 4.3 at 1.2 eV, 3.8 at 2.0 eV, 4.0 at 2.8 eV and 3.3 at 5.2 eV.", "Light of 589 nm lies above the direct gap, so the index there is the real part of a complex one, which we haven't tested and which can change fast with the wavelength. The mean index doesn't rise from 656 nm to 486, where it is 2.85 and 2.37, so it has no Abbe number.", "Sunlight (AM1.5G) offers 50.7 mA/cm² above the band gap of 0.96 eV, of which a film 500 nm thick on a mirror, with no reflection at its front, absorbs 46.0 by direct transitions. With only the radiative loss of a perfect absorber with that gap, a film's efficiency would be 28.1%. That is as uncertain as the absorption near the edge.", "The shift exceeds the gap that it corrects, so the strength of the absorption near the edge is uncertain. Where that absorption is strong, the index is uncertain too, even at long wavelengths. In a magnet one shift for all transitions is crude, and those within an ion's own shell, which colour many such crystals, are missing."]}, "run_times": {"this_property": ["HSE06 single point with band energies, 2 runs (24 atoms, 12 k-points, bands at 9 k-points, spin-polarised): 82 s to 2.1 min each on 32 vCPUs (Intel Xeon).", "PBEsol+U single point, 4 runs (24 atoms, 4 k-points, spin-polarised): 16 to 20 s each on 4 vCPUs (Intel Xeon), summing to 73 s.", "PBEsol+U search for the lowest filling of the orbitals (24 atoms, 4 k-points, spin-polarised, light settings): 20 s on 4 vCPUs (Intel Xeon).", "r²SCAN+rVV10 single point with independent-particle optics (24 atoms, 60 k-points, 30-point k-mesh for the optics, 292 bands, k·p interpolation between the k-points, spin-polarised): 4.1 min on 16 vCPUs (Intel Xeon).", "r²SCAN+rVV10 single point with independent-particle optics (24 atoms, 60 k-points, 1 k-point for the optics, 52 empty bands, spin-polarised): 2.6 min on 16 vCPUs (Intel Xeon).", "Together these used 3.8 vCPU-hours."]}}